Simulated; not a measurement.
{"formula": "Mg3BN3", "space_group": "P6_3/mmc", "property": "point defect", "of": {"defect": "Al on Mg's site", "site": ["Mg", "2b", 0, 0, 0.25]}, "method": {"name": "HSE06 supercell at one k-point, with the atoms held where r²SCAN left them after a search in PBEsol, and corrected for its size", "program": "VASP 6.6.1, with our DFT code for the band gap and the permittivities, and pydefect 0.10.1 for the correction", "known_error": "Twenty donors' levels were 0.13 eV from measured ones on average, but the eight deeper than 0.1 eV were 0.3 off and the worst 1.2."}, "notes": ["Charges from +1 to −1 were calculated, in a supercell of 126 atoms whose images lie 10.6 Å apart. There, at one mean-value k-point, away from Γ, VASP relaxed nine defect structures with PBEsol, and then, with r²SCAN, the best at each charge that the defect held. A relaxation stops, often at its first step in the second functional, once it is predicted to gain under 4 meV more in the first or 8 meV in the second, and that gain is counted. One that runs out of steps may have up to 50 meV left. The size correction (after Kumagai and Oba) uses a static permittivity of 6.3 to 13.6 by axis. Of two sites it is on the one that is lowest at a charge of +1, by 0.92 eV in PBEsol. Its other charges were started only there, and on another site its levels may differ.", "Only the nearest neighbours are listed, so longer bonds may be left out.", "The remaining notes are on the crystal's structure and ground state.", "The gap in r²SCAN is typically 20 to 30% too narrow, by our tests."], "caution": "Some of these results are doubtful; see the notes after them.", "values": {"host_band_gap_eV": 2.53, "stable_charges": [1, 0], "transition_levels": [{"charges": "+1/0", "above_valence_band_eV": 2.46, "below_conduction_band_eV": 0.07, "kind": "shallow donor"}]}, "structure": {"cell": {"a": 3.535, "c": 16.006}, "sites": [["Mg", "2b", 0, 0, 0.25], ["Mg", "4f", "1/3", "2/3", 0.1227], ["B", "2a", 0, 0, 0], ["N", "2c", "1/3", "2/3", 0.25], ["N", "4e", 0, 0, 0.0837]], "relaxed_in": "r²SCAN", "starting_structure": "a measured one from the Crystallography Open Database"}, "ground_state": {"method": "r²SCAN", "program": "our DFT code", "energy_above_hull_meV_per_atom": 16, "magnetic_order": "none"}, "notes_on_the_results": {"notes": ["VASP then ran HSE06 on two of the defect's structures and on the perfect cell, with the atoms held. Those are the states that were stable in r²SCAN or might become so, and the hybrid hasn't tested any other charge. The valence-band top is the perfect cell's highest level, moved by r²SCAN's step from its k-point to the true top, and the gap of 2.5 eV is HSE06's by our DFT code.", "As the Fermi level rises through the gap, the defect's charge goes from +1 to 0. (+1/0) is shallow: no deeper state of its electron was found, and a hydrogen-like model with a calculated band mass of 0.35 free-electron masses binds it by roughly 0.071 eV. No negative state was found to be stable in the gap.", "Counting from the valence-band top, the study from r²SCAN's energies, in the same gap, has (+1/0) shallow, about 0.071 eV from the conduction-band bottom by a hydrogen-like model.", "At a charge of +1, it has 3 N at 1.87 Å, where Mg had 3 N at 2.04 Å.", "In HSE06 some of the charge is in a band at a charge of 0, so that state is left out.", "At a charge of −1 the extra electrons spread widely from each of the search's usual starting structures that settled in PBEsol, whose conduction band lies too low. So three distorted starting structures were relaxed again at a k-point where that band lies 0.78 eV higher. The lowest structure that kept those electrons localised was relaxed in r²SCAN at the usual k-point, and kept them there too.", "These further numbers aren't settled. A state at a charge of 0 isn't counted, since some of the charge is in a band. If it is counted, then by HSE06's own states, at +1 and 0, (+1/0) lies 0.13 eV inside the conduction band. The energy of so spread an electron depends on the cell. At its one k-point, the perfect crystal's lowest empty level lies 0.66 eV above the conduction-band bottom, and the electron gains up to 0.08 eV by exchange with itself.", "A shallow level's depth isn't the hybrid's own, since the model takes its mass and permittivity from the study in r²SCAN. HSE06 often makes so wide a gap too narrow, by a few tenths of an eV or, in the widest, by over 2 eV, so levels may lie further from one edge or both than is given, and one just inside the true gap may be missed.", "The remaining notes are on the crystal's structure and ground state.", "Only estimates put some other structures of this formula higher, so one may still be lower. They rest partly on a stored DFT result in our DFT code's r²SCAN+rVV10, shifted by a fit to the scale of our DFT code's r²SCAN, and partly on a structure that a learned potential relaxed, and DFT didn't."]}, "run_times": {"this_property": ["Our DFT code, r²SCAN single point (14 atoms, 98 k-points): 6 s on 4 vCPUs (AMD EPYC).", "Our DFT code, HSE06 single point (14 atoms, 98 k-points): 17 s on 16 vCPUs (AMD EPYC).", "Our DFT code, r²SCAN single point with band energies (14 atoms, 128 k-points, bands at 4 k-points): 8 s on 4 vCPUs (AMD EPYC).", "Our DFT code, r²SCAN DFPT Γ-point phonons, permittivity and Born charges with their ground state (14 atoms, 128 k-points, further k-points of its own for the field's response): 18 s on 16 vCPUs (AMD EPYC).", "pydefect, finite-size charge corrections, 10 runs: 2 to 4 s each on 4 vCPUs, summing to 31 s.", "Its runs, timed or not, include those on the perfect crystal, and the semilocal search for the defect's structures."]}}